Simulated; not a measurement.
{"step": "BF* → B* + F*", "face": "W(110)", "about": "Part of a network of reactions for the thermal atomic layer deposition of W on itself. The slab was cut from the crystal at rev-vdW-DF2's lattice (a = 3.172 Å), and is 6.7 Å thick, with its lowest 50% of atoms held. In rev-vdW-DF2's tests of this slab with Cl, CO and an adatom, a finer k-mesh than the energies' moved an energy of adsorption by up to 0.04 eV (2.1%), a wider cell (where the site was the same) by 0.010 eV (0.5%), and more held layers by 0.02 eV (0.8%), where the percentages are of those energies' mean size.", "method": "Plane-wave PAW DFT in our DFT code. rev-vdW-DF2 made the structures and vibrations, from starts that learned potentials proposed, and r²SCAN+rVV10, optB88-vdW and RPBE are single points on those structures. optB88-vdW is close kin to rev-vdW-DF2, so their agreement shows little, and RPBE has no dispersion, so it binds large fragments too weakly. A star marks what is adsorbed. Each fragment is alone in its cell on a clean face, where a film that grows is crowded and rough. Energies are electronic, with no zero-point energy unless they say so. The slab is W64, with its lowest 32 atoms held, in a cell of 1.14 nm² by 22.5 Å, with a dipole correction. Its k-mesh is 3×3 for structures and 3×3 for energies, which are extrapolated from a Gaussian smearing of 0.2 eV. Each energy had a search for lower electronic states. rev-vdW-DF2's also tested for a magnet, and the other methods have spin only where it found one. Wavenumbers are with the slab held still, so by the reduced mass the stretch of a bond to one of its atoms is too low, by up to about half where that atom is much the lighter. Reactants and products are each at their lowest found, and apart, from runs that aren't among those timed here. Atoms count as bonded within 1.22 times the sum of their covalent radii plus 0.1 Å, and hollows of different stacking aren't told apart.", "search": "The learned potential PET-MAD began 18 scans and 40 guesses with the bonds half made, and refined the lowest, which it also tried at 24 other places. Another learned potential climbed from 32 copies of the lowest tops. DFT tried 2 of the lowest paths, and a lower one may exist. Moves between sites and conformers are taken to be faster than the step. One calculator jumped between all these structures, which is the likely cause of any warning on its trajectory's energy.", "known_errors": ["Against 15 barriers of small molecules on Ru, Rh, Ir and NiAl, derived from measurements (three are those of functionals that match molecular beams, one of them RPBE), the mean absolute error was 0.41 eV (46% of the mean size) in rev-vdW-DF2, 0.50 (55%) in r²SCAN+rVV10, 0.35 (39%) in optB88-vdW and 0.16 (18%) in RPBE. On average rev-vdW-DF2 put the 7 from the gas 0.56 eV (77%) too low, the 5 splittings on the surface 0.29 eV (31%) too low and the 3 recombinations 0.28 eV (22%) too high. In rev-vdW-DF2, 29 differences between them of over 0.2 eV (0.87 on average) were 58% off, and 86% had the right sign. So rev-vdW-DF2 missed our pass mark (0.2 eV and 25%, with differences under 50% off and 85% right in sign). RPBE met it. Trends between faces are barely tested. No measured case had a halogen, a precursor or a large ligand, or was on Mo or a silicide.", "A random 162 steps were searched again on PET-MAD alone, about three times as hard and from another seed. In rev-vdW-DF2 its top was over 0.1 eV lower (about 14% of a typical barrier) in 24, and that much higher in 11. Only 10 of the lower ones were converged saddles that lead to the products, and those were at most 0.5 eV lower.", "As a test of the program alone, VASP made r²SCAN+rVV10 single points on the same structures for 1099 steps of smaller fragments without spin. Its barriers differed from our DFT code's by a mean 0.004 eV (0.6% of their mean size), and by at most 0.03."], "outcome": "The top is a saddle that was converged on DFT's forces, with a negative curvature along its mode. DFT relaxations from its two sides gave the structures before and after it. Those could stop at 0.05 eV/Å, so either may be a shelf and no true minimum.", "top_above_the_reactants_eV": {"rev-vdW-DF2": 1.37, "r²SCAN+rVV10": 1.39, "optB88-vdW": 1.36, "RPBE": 1.47, "range": "0.11 eV, 8% of their mean size (0.03 eV without RPBE)"}, "reaction_energy_eV": {"rev-vdW-DF2": 0.43, "r²SCAN+rVV10": 0.28, "optB88-vdW": 0.42, "RPBE": 0.59, "range": "0.31 eV, 72% of their mean size (0.15 eV without RPBE)", "signs": "agree"}, "rates": {"about": "By transition-state theory, at kT/h over the highest in free energy of the top and the two sides, with no tunnelling, diffusion or count of equivalent paths. Where two fragments meet, a constant is per site, and is to be multiplied by both coverages. The adsorbate's atoms vibrate harmonically on a rigid slab, with imaginary modes and those under 50 cm⁻¹ raised to that, which understates the entropy of what is loosely bound.", "°C": [200, 300, 400], "forward": {"rev-vdW-DF2_zero_point_change_to_the_top_eV": -0.03, "rev-vdW-DF2_prefactor_over_the_top_at_300_°C_per_s": "2.1e+12", "log10_rate_constant_per_s": {"rev-vdW-DF2": [-1.9, 0.6, 2.3], "r²SCAN+rVV10": [-2.2, 0.4, 2.2], "optB88-vdW": [-1.9, 0.6, 2.3], "RPBE": [-3.0, -0.4, 1.5], "range": [1.1, 1.0, 0.8], "range_without_RPBE": [0.3, 0.2, 0.1]}}, "backward": {"rev-vdW-DF2_zero_point_change_to_the_top_eV": -0.02, "rev-vdW-DF2_prefactor_over_the_top_at_300_°C_per_s": "4.0e+12", "log10_rate_constant_per_s": {"rev-vdW-DF2": [2.8, 4.5, 5.7], "r²SCAN+rVV10": [1.0, 3.0, 4.5], "optB88-vdW": [2.7, 4.5, 5.7], "RPBE": [3.4, 5.0, 6.2], "range": [2.4, 2.0, 1.7], "range_without_RPBE": [1.8, 1.5, 1.2]}}}, "in_rev-vdW-DF2": {"apart": {"BF*": "B to 4 W", "B*": "B to 4 W", "F*": "F to 2 W"}, "along_the_path": {"before": {"eV_against_the_top_on_the_structures_mesh": -1.37, "parting_B1–F2_Å": 1.34, "bonded": "B to 4 W"}, "top": {"eV_against_the_top_on_the_structures_mesh": 0.0, "parting_B1–F2_Å": 1.96, "bonded": "B to 4 W; F to 1 W"}, "after": {"eV_against_the_top_on_the_structures_mesh": -0.9, "parting_B1–F2_Å": 3.52, "bonded": "B to 4 W; F to 2 W"}}, "at_the_top": {"bonds_to_the_slab_Å": {"B1–W(s)": [2.13, 2.13, 2.41, 2.5], "F2–W(s)": [2.05]}, "bader_charge_e": -1.08, "bader_charges_e": {"B1": -0.41, "F2": -0.67}, "work_function_eV": {"clean": 5.02, "with_it": 5.28}, "d_band_centre_of_the_bonded_atoms_when_clean_eV": 0.0, "largest_move_of_a_slab_atom_Å": 0.19, "wavenumbers_cm-1": "330i 142 228 430 518 572", "structure_Å": "B1 0.00 0.00 1.23; F2 1.39 -0.99 2.19; W(s) -1.04 -1.37 -0.04; W(s) -1.82 1.29 0.09; W(s) 1.77 -1.25 0.19; W(s) 0.94 1.43 -0.04"}}, "run_times": ["a search for a fragment's poses with the learned potential PET-MAD (66 atoms): 153 s on 16 vCPUs (Intel Xeon).", "a search for a step's saddles with the learned potential PET-MAD (66 atoms): 498 s on 16 vCPUs (AMD EPYC).", "rev-vdW-DF2 search for a saddle and its ends in our DFT code, with the learned potential PET-MAD choosing the steps (66 atoms): 1,148 s on 16 vCPUs (AMD EPYC).", "rev-vdW-DF2 relaxation of a slab in our DFT code (64 atoms): 78 s on 16 vCPUs (Intel Xeon).", "rev-vdW-DF2 single point on a slab in our DFT code, with a search for lower electronic states, 3 runs (64 to 66 atoms): 35 to 337 s each on 16 vCPUs (AMD EPYC).", "r²SCAN+rVV10 single point on a slab in our DFT code, with a search for lower electronic states, 2 runs (64 to 66 atoms): 196 to 256 s each on 16 vCPUs (Intel Xeon).", "optB88-vdW single point on a slab in our DFT code, with a search for lower electronic states, 2 runs (64 to 66 atoms): 75 to 152 s each on 16 vCPUs (AMD EPYC, Intel Xeon).", "RPBE single point on a slab in our DFT code, with a search for lower electronic states, 2 runs (64 to 66 atoms): 36 to 40 s each on 16 vCPUs (AMD EPYC).", "searches for saddles and their ends with a learned potential, and not DFT (66 atoms): 17 s on one shared H100.", "rev-vdW-DF2 force constants of an adsorbate by finite differences in our DFT code (66 atoms): 251 s on 16 vCPUs (AMD EPYC)."]}